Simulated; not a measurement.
{"formula": "FeNiIr6", "space_group": "P4/mmm", "property": "plasma frequency and Fermi velocity", "method": {"name": "r²SCAN", "program": "The DFT code and BoltzTraP2 26.3.1", "known_error": "In our tests on 28 metals, its plasma frequencies missed the measured ones by 13% in the median and were mostly too high, most of all in the magnets Fe and FeSn, at 1.7 and 2.6 times the measured."}, "notes": ["BoltzTraP2 interpolated the bands from 16058 irreducible k-points. The sums over the Fermi surface are at 300 K, without spin–orbit coupling. The plasma frequency is Drude's, unscreened. All electrons are taken to have one mean free path λ, which isn't calculated. Correlations that make electrons heavier are left out.", "These are the figures of the magnetic order that is given, and can change much with that order.", "The remaining notes are on the crystal's structure and ground state.", "r²SCAN puts the magnetic metals Cr, Fe and Co too low in energy beside many of their compounds, so one that has been made can seem unstable, most of all where that element is among its competing phases.", "r²SCAN can give a metal moments that are too large, or that the real one lacks, and can choose the wrong order."], "caution": "The crystal's structure or ground state is in some doubt; see the notes after the results.", "structure": {"cell": {"a": 3.792, "c": 7.587}, "sites": [["Fe", "1a", 0, 0, 0], ["Ni", "1b", 0, 0, 0.5], ["Ir", "1c", 0.5, 0.5, 0], ["Ir", "1d", 0.5, 0.5, 0.5], ["Ir", "4i", 0, 0.5, 0.2509]], "relaxed_in": "r²SCAN", "starting_structure": "a calculated one from the Alexandria database"}, "values": {"plasma_frequency_eV": 4.56, "rms_fermi_velocity_1e5_m_per_s": 3.32, "resistivity_times_mean_free_path_1e-16_ohm_m2": 9.11, "lowest_plasma_frequency_eV": 4.5, "highest_plasma_frequency_eV": 4.67, "resistivity_times_mean_free_path_along_best_axis_1e-16_ohm_m2": 8.88, "resistivity_times_mean_free_path_along_worst_axis_1e-16_ohm_m2": 9.23, "spin_polarisation_of_current_percent": -2}, "ground_state": {"method": "r²SCAN", "program": "dft", "energy_above_hull_meV_per_atom": 77, "magnetic_order": "ferrimagnetic"}, "notes_on_the_results": {"notes": ["The plasma frequency is 4.50 eV in the ab plane and 4.67 along c, with a root mean square of 4.56.", "The resistivity times λ is 9.23 × 10⁻¹⁶ Ω m² in the ab plane and 8.88 along c, with a harmonic mean of 9.11.", "The mean plasma frequency is 3.19 eV for the majority spin and 3.25 eV for the minority spin, which add in squares. In these sums the two spins have 0.40 and 0.59 states per eV and atom, with root-mean-square velocities of 3.67 and 3.06 × 10⁵ m/s. With one relaxation time, the current's spin polarisation is 2%, in favour of the minority spin.", "The remaining notes are on the crystal's structure and ground state.", "In its magnetic order, a distortion shifts atoms by up to 0.02 Å, which is averaged out in the structure that is given."]}, "run_times": {"this_property": ["r²SCAN single point with band energies, 95 runs (16 atoms, 400 k-points, spin-polarised): from 26 s (bands at 152 k-points) to 3.5 min (bands at 327 k-points) on 16 vCPUs, summing to 2.5 h.", "BoltzTraP2, band interpolation and Boltzmann transport, 5 runs (16 atoms): from 6 s (27 bands, 70 irreducible k-points) to 53 s (30 bands, 2,816 irreducible k-points) on 4 vCPUs (AMD EPYC), summing to 85 s.", "BoltzTraP2, band interpolation and Boltzmann transport, 2 runs (16 atoms, 30 bands): 3.5 min (7,531 irreducible k-points) and 25 min (16,058 irreducible k-points) on 32 vCPUs.", "Together these used 56 vCPU-hours."]}}